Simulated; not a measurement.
{"formula": "ZrSeS", "space_group": "Pmn2_1", "property": "one free layer's structure and bands, and the energy to peel it off the crystal", "method": {"name": "r²SCAN+rVV10, with HSE06 for the gap that is marked so", "program": "dft", "known_error": "In our tests its exfoliation energies lay within the wide scatter of measurements for three crystals and 35% under the one measurement for a fourth, the gaps of 11 monolayers were on average a fifth narrower than tunnelling spectra give on a substrate (which itself narrows them), and the ionisation energies of three dichalcogenides were within 0.15 eV of the usual values on a substrate, so that with the narrow gaps their affinities came out 0.4 to 0.6 eV too large, while wide-gap BN's ionisation energy was 1.5 eV too small. Those tests were all without HSE06."}, "notes": ["Here k is in the reciprocal vectors of the layer's cell.", "The layer's values leave out spin–orbit coupling.", "The shortest contact between the crystal's layers is Se–Se.", "The layer was relaxed with about 14 Å of vacuum between its images, keeping its symmetry, and wasn't tested for distortions or unstable vibrations. Its cell is converged to about 0.3% by its stress, with any steps made between relaxations in fixed cells.", "The space group and the ground state are the bulk crystal's, as are the sizes of the errors in the later notes, though their warnings about the method hold for the layer too."], "caution": "Some of these results are doubtful; see the notes after them.", "values": {"exfoliation_energy_meV_per_Å2": 16.9, "exfoliation_energy_meV_per_atom": 68, "layer_band_gap_eV": 1.07, "layer_gap_is_direct": null, "layer_least_direct_gap_eV": 1.12, "layer_least_direct_gap_at": "Γ", "layer_band_gap_hse06_eV": 1.48, "layer_ionisation_energy_eV": 6.27, "layer_electron_affinity_eV": 5.21, "layer_magnetic_order": "none", "layer_thickness_between_outermost_nuclei_Å": 3.19, "layer_strain_when_freed_percent": 0.0, "layer_spacing_in_the_crystal_Å": 6.13, "shortest_contact_between_layers_Å": 3.75}, "structure": {"free_layer": {"layer_group_in_its_standard_setting": "p2_1/m11", "cell": {"a": 3.734, "b": 6.461, "gamma": 90.0}, "columns": ["element", "x", "y", "height_Å"], "atoms": [["Zr", 0.75, 0.2543, -0.014], ["Zr", 0.25, 0.7457, 0.014], ["Se", 0.75, 0.918, -1.594], ["Se", 0.25, 0.082, 1.594], ["S", 0.25, 0.4148, -1.413], ["S", 0.75, 0.5852, 1.413]], "relaxed_in": "r²SCAN+rVV10"}, "bulk_crystal": {"cell": {"a": 3.734, "b": 6.461, "c": 12.263}, "sites": [["Zr", "2a", 0, 0.0667, 0], ["Zr", "2a", 0, 0.4242, 0.4977], ["Se", "2a", 0, 0.4033, 0.1284], ["Se", "2a", 0, 0.7612, 0.3689], ["S", "2a", 0, 0.0937, 0.6144], ["S", "2a", 0, 0.7366, 0.8833]], "relaxed_in": "r²SCAN+rVV10", "starting_structure": "a calculated one from the Open Quantum Materials Database"}}, "ground_state": {"method": "r²SCAN+rVV10", "program": "dft", "energy_above_hull_meV_per_atom": 5, "magnetic_order": "none"}, "notes_on_the_results": {"notes": ["The layer's gap comes out indirect, with its valence top at Γ and its conduction bottom at a point near k = (0.47, 0.5), but by under 0.1 eV, too little for the method to settle.", "In HSE06, by the DFT code, at the same positions and without spin–orbit coupling, the layer's gap is 1.48 eV, direct or nearly so. The crystal's gap in HSE06 is 1.38 eV.", "The remaining notes are on the crystal's structure and ground state.", "At its size, the gap in r²SCAN+rVV10 is typically 20 to 40% too narrow, by our tests, and can be under half the real one."]}, "run_times": {"this_property": ["r²SCAN+rVV10 single point, 3 runs: from 11 s (6 atoms, 24 k-points, cell with vacuum) to 24 s (12 atoms, 135 k-points) on 4 vCPUs (AMD EPYC), summing to 50 s.", "r²SCAN+rVV10 single point, 4 runs (12 atoms, 135 k-points): 9 to 14 s each on 16 vCPUs (AMD EPYC), summing to 49 s.", "r²SCAN+rVV10 relaxation in a fixed cell, 3 runs (6 atoms, 45 k-points, cell with vacuum): from 5 s (5 steps) to 9 s (4 steps) on 16 vCPUs, summing to 22 s.", "r²SCAN+rVV10 single point with band energies (6 atoms, 24 k-points, bands at 68 k-points, cell with vacuum): 8 s on 16 vCPUs (AMD EPYC).", "r²SCAN+rVV10 single point with band energies, 5 runs (6 atoms, 24 k-points, cell with vacuum): from 11 s (bands at 10 k-points) to 22 s (bands at 44 k-points) on 4 vCPUs (AMD EPYC), summing to 89 s.", "HSE06 single point with band energies (6 atoms, 50 k-points, bands at 6 k-points): 26 s on 32 vCPUs (AMD EPYC).", "HSE06 single point with band energies (12 atoms, 64 k-points, bands at 1 k-point): 29 s on 16 vCPUs (AMD EPYC).", "Together these used 52 vCPU-minutes."]}}